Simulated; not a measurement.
{"formula": "Rb4CuZn3F12", "space_group": "I4/mmm", "property": "effective masses", "method": {"name": "r²SCAN without spin–orbit coupling or phonons, as the bare bands' conductivity masses, averaged over each edge's carriers at 300 K", "program": "The DFT code and BoltzTraP2 26.3.1"}, "notes": ["A carrier's mass is the harmonic mean over directions.", "The distance to the next band is the least at one k-point, among the states within 0.1 eV of the edge.", "The masses are averaged over magnetic domains.", "The moments are held in their order, which a real crystal may have lost at 300 K. Another order, even of nearly the same energy, can halve or double a heavy mass.", "Values are capped at 50 mₑ. A heavier mass is only rough, and the interpolation's noise can make it far too light.", "The calculated cell is nearly 8 copies of a smaller one. That folds the bands, so the next band can be the same one, brought from another wavevector.", "The remaining notes are on the crystal's structure and ground state.", "r²SCAN can choose the wrong magnetic order, or give one to a crystal that really has none."], "caution": "Some of these results are doubtful; see the notes after them.", "structure": {"cell": {"a": 8.264, "c": 8.128}, "sites": [["Rb", "8f", 0.25, 0.25, 0.25], ["Cu", "2a", 0, 0, 0], ["Zn", "2b", 0, 0, 0.5], ["Zn", "4c", 0, 0.5, 0], ["F", "4d", 0, 0.5, 0.25], ["F", "4e", 0, 0, 0.2351], ["F", "8i", 0.2569, 0, 0], ["F", "8j", 0.2559, 0.5, 0]], "relaxed_in": "r²SCAN", "starting_structure": "a calculated one from the Alexandria database"}, "values": {"electron_mass_mₑ": "over 50", "electron_masses_by_direction_mₑ": {"in the ab plane": "over 50", "along c": "over 50"}, "electron_density_of_states_mass_mₑ": 19, "effective_density_of_conduction_states_at_300_K_per_cm3": 2e+21, "distance_to_the_next_conduction_band_of_its_spin_eV": 2.52, "hole_mass_mₑ": 5.6, "hole_masses_by_direction_mₑ": {"in the ab plane": 4.3, "along c": 13}, "hole_density_of_states_mass_mₑ": 4.5, "effective_density_of_valence_states_at_300_K_per_cm3": 2.4e+20, "distance_to_the_next_valence_band_of_its_spin_eV": 0.57}, "ground_state": {"method": "r²SCAN", "program": "dft", "energy_above_hull_meV_per_atom": 12, "magnetic_order": "antiferromagnetic", "kind_of_order_is_decided_in_this_method": false}, "notes_on_the_results": {"notes": ["Electrons: 74 mₑ in the ab plane and 89 along c, with a harmonic mean of 78. Their density-of-states mass, with all bands and valleys, is 18.8 mₑ. At the edge's own wavevector, the next band of its spin lies 4.60 eV higher. Among the states within 0.1 eV of the edge, that vertical distance falls to about 2.52 eV.", "The gap of these bands, 1.07 eV, is well under HSE06's, 4.13, but HSE06 can overstate the gaps of such compounds, so either may be the nearer.", "The remaining notes are on the crystal's structure and ground state.", "The crystal's relaxation began in space group Im-3m with 20 atoms in the primitive cell, and didn't keep that symmetry.", "The magnetic order is undecided, since the lowest states are too close to rank with confidence. The spins lie 7.1 Å or more apart and hardly couple, so they would be paramagnetic at all but the lowest temperatures.", "Without a U, the gap in r²SCAN of a compound with moments on an open d shell can be several times too narrow."], "on_the_method": {"known_error": "We have no test on magnets or on bands as narrow as its electrons' and holes', whose masses depend strongly on the functional, and whose real carriers often hop as small polarons."}}, "run_times": {"this_property": ["r²SCAN single point with band energies, 7 runs (40 atoms, 96 k-points, spin-polarised): from 36 s (bands at 1 k-point) to 4.5 min (bands at 160 k-points) on 16 vCPUs (Intel Xeon), summing to 21 min.", "BoltzTraP2, band interpolation and Boltzmann transport (40 atoms, 4 bands, 183 irreducible k-points): 3 s on 4 vCPUs (AMD EPYC).", "Together these used 5.5 vCPU-hours."]}}